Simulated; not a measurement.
{"formula": "Cs2CdGeS4", "space_group": "Fddd", "property": "spin–orbit splittings at the band edges", "method": {"name": "r²SCAN with spin–orbit coupling", "program": "dft", "known_error": "In our tests on 11 semiconductors with no atom heavier than tellurium, r²SCAN's split-off energies were typically 5% under the measured ones (in Carrier and Wei, arXiv:cond-mat/0403409), while its gaps are usually too narrow, and its spin splittings have had only one test against measurement (Sakano et al., arXiv:1205.3005)."}, "notes": ["The bands, and so the gap, were made self-consistent with spin–orbit coupling, with no atom moved.", "The crystal has an inversion, which with time reversal keeps every level twofold, so no band's spins are split.", "Coordinates of k are in the reciprocal axes of the conventional cell.", "The remaining notes are on the crystal's structure and ground state.", "The gap in r²SCAN+rVV10 is typically 20 to 30% too narrow, by our tests."], "structure": {"origin_choice": 2, "cell": {"a": 6.219, "b": 13.384, "c": 24.472}, "sites": [["Cs", "16g", 0.125, 0.125, 0.3019], ["Cd", "8a", 0.125, 0.125, 0.125], ["Ge", "8b", 0.125, 0.125, 0.625], ["S", "32h", 0.0885, 0.2796, 0.8235]], "relaxed_in": "r²SCAN+rVV10", "starting_structure": "a calculated one from the Alexandria database"}, "values": {"r²SCAN_gap_without_the_coupling_eV": 2.98, "r²SCAN_gap_with_the_coupling_eV": 2.98, "valence_top_at": "near k = (0.56, 0.1, 0.02)", "conduction_bottom_at": "Γ", "valence_spin_splitting_meV": 0, "valence_spin_splitting_coefficient_α_eV_Å": 0, "conduction_spin_splitting_meV": 0, "conduction_spin_splitting_coefficient_α_eV_Å": 0}, "ground_state": {"method": "r²SCAN+rVV10", "program": "dft", "energy_above_hull_meV_per_atom": 43, "magnetic_order": "none"}, "notes_on_the_results": {"notes": ["Without the coupling, neither edge is a threefold level that lies clear of the other bands, so no split-off energy is given."]}, "run_times": {"this_property": ["r²SCAN single point, 2 runs (16 atoms): 11 s (20 k-points) and 17 s (80 k-points) on 4 vCPUs.", "r²SCAN single point with band energies (16 atoms, 20 k-points, bands at 45 k-points): 12 s on 16 vCPUs (Intel Xeon).", "r²SCAN single point with band energies (16 atoms, 20 k-points, bands at 11 k-points): 11 s on 4 vCPUs (AMD EPYC).", "r²SCAN+SOC single point with band energies (16 atoms, 20 k-points, with a search for the band edges over many further k-points): 20 s on 16 vCPUs (Intel Xeon).", "Together these used 11 vCPU-minutes."]}}